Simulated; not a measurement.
{"formula": "La3RhO6", "space_group": "R-3", "property": "refractive index and optical absorption", "method": {"name": "r²SCAN by independent particles, moved to HSE06's gap, without excitons, local fields, phonons or spin–orbit coupling", "program": "dft", "known_error": "In our tests on 54 crystals with direct gaps over 1.2 eV, it missed the refractive index measured below the gap by 3% on average, while Abbe numbers were about a quarter too high, and absorption near the edge was often only half the measured."}, "notes": ["r²SCAN misplaces the f levels of La, so the transitions from or to them are unreliable.", "If this gap lies between the filled and the empty d levels of Rh, excitations within that shell can absorb light far below it.", "The onsets share the error of HSE06's gap. In our tests on 13 compounds of Ru, Rh or Os without moments, to which it gave under 2.3 eV, HSE06's gap was always wider than the measured one, by 0.35 eV on average.", "The remaining notes are on the crystal's structure and ground state.", "In our tests on compounds of Rh, Ir, Pd, Pt or Au with oxygen or a halogen, the gap in r²SCAN was typically 30 to 50% narrower than HSE06's, which may itself be too wide."], "values": {"refractive_index_at_long_wavelengths": 2.13, "electronic_permittivity": 4.55, "refractive_index_at_589_nm": 2.19, "refractive_index_at_589_nm_by_polarisation": {"across c": 2.23, "along c": 2.11}, "birefringence_at_long_wavelengths": 0.098, "birefringence_at_589_nm": 0.113, "abbe_number": 26, "onset_of_direct_absorption_at_1_per_μm_eV": 3.37, "onset_above_band_gap_eV": 0.1, "onset_of_direct_absorption_at_10_per_μm_eV": 3.95, "direct_absorption_at_589_nm_per_μm": 0, "efficiency_of_an_ideal_solar_cell_0.5_μm_thick_by_direct_absorption_percent": 1.4}, "structure": {"cell": {"a": 10.173, "c": 10.376}, "sites": [["La", "18f", 0.0477, 0.2686, 0.1805], ["Rh", "3a", 0, 0, 0], ["Rh", "3b", 0, 0, 0.5], ["O", "18f", 0.0308, 0.194, 0.904], ["O", "18f", 0.0394, 0.1989, 0.3992]], "relaxed_in": "r²SCAN", "starting_structure": "a calculated one from the Alexandria database"}, "ground_state": {"method": "r²SCAN", "program": "dft", "energy_above_hull_meV_per_atom": 61, "magnetic_order": "none"}, "notes_on_the_results": {"notes": ["Every transition is moved up by 1.56 eV, which makes the least direct gap 3.31 eV, as in HSE06. The band gap in HSE06 is 3.27 eV, and without phonons nothing is absorbed between the two.", "The transition across r²SCAN's least direct gap, at Γ, is forbidden or nearly so: its Kane energy 2|p|²/m is under 0.01 eV. The first transition at that point whose mean Kane energy is 1 eV or more lies 2.20 eV higher.", "The polarisations' onsets lie close together: their spread, from where one reaches 1 per μm to where all do, is 0.04 eV.", "Up to 10 eV, the mean ε₂, smoothed, has 5 peaks, of which the lowest in energy and the most prominent are 0.55 at 4.0 eV, 5.2 at 5.7 eV, 5.6 at 6.1 eV and 6.9 at 7.4 eV."]}, "run_times": {"this_property": ["HSE06 single point with band energies (20 atoms, 54 k-points, bands at 2 k-points): 25 s on 16 vCPUs (AMD EPYC).", "r²SCAN single point with independent-particle optics, 2 runs (20 atoms, 54 k-points): 24 s (1 k-point for the optics, 112 empty bands) and 12 min (147 empty bands) on 4 vCPUs (AMD EPYC).", "Together these used 55 vCPU-minutes."]}}